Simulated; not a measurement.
{"material": "amorphous SiO₂/largely crystalline HfO₂ with an oxide layer of 75% Dy and 25% Ba", "family": "dipole layers between amorphous silica and largely crystalline hafnia", "design": {"dopant": "Dy", "codopant": "Ba", "share": 25}, "added_cations_1e14_per_cm2": {"Ba": 1.81, "Dy": 5.44}, "method": "Learned potentials made this structure. NEP89 quenched the two films, and PET-MAD relaxed them, and then, with every mass set to 25 u, melted the middle of the stack at 5000 K, held it at 3200 K for 4.5 ps, cooled it to 1400 K in 9 ps and then to 100 K, and relaxed it. r²SCAN in our DFT code at 500 eV (PAW, Γ point, dipole correction) then relaxed it for up to 12 steps, towards 0.12 eV/Å. Atoms tagged 0 stayed where the potentials put them, and those tagged 2 moved as one body. The undoped stacks' and crystalline oxides' values were calculated beforehand in our DFT code, with the same PAW files. A threshold shift is the vacuum step of a blank, which is the same stack with a layer of HfO₂, less this stack's. The learned potential is poor for open 4f shells, so it melted Y in place of Dy, and only the DFT relaxation tells the two apart. There Dy is trivalent, with its 4f electrons held in the core, so their levels are left out of the gap.", "check_against_measurements": "This method missed its check: for six elements, differences between mean shifts were 0.32 V off, where 0.25 was allowed and predicting no change gives 0.44. That supports a large change's direction, and not its size. The other quantities are unchecked. No measured shift was compared for Ba. Measured with Dy alone, in other stacks: about −0.25 V from a 1 nm cap, of which an unknown share reached the interface (Van Elshocht et al., Journal of Vacuum Science and Technology B 27, 209, 2009).", "limits": "There is no silicon channel, gate metal or fixed charge, and the layer was put at the interface by hand. The potentials have no explicit long-range electrostatics. PET-MAD's energies favour large dipoles more than r²SCAN's do, so it probably exaggerates differences between layers. The slab's free faces can set its gap. The melt's height is fixed by an assumed volume for each oxide, which the added thickness mostly repeats.", "note": "This is one small glass. Its step scatters from glass to glass by 0.6 to 1.2 V, depending on the layer, so only the mean of many is a prediction. A state's shares are as our DFT code divides it among the atoms, and another division would give other shares.", "caution": "Some of these results are doubtful; see the notes after them.", "zero_of_the_shifts": "The blank only adds HfO₂ to HfO₂, which should shift nothing, yet its vacuum step lies 0.26 ± 0.05 V from that of the stack with no layer, for an unknown cause. So the zero of these shifts is unsure by about that much, and those from the blank were mostly more negative than the measured ones.", "threshold_shift_of_all_cells_V": {"mean": -0.667, "standard_error": 0.075, "cells": 128, "mean_from_the_stack_with_no_layer": -0.402}, "r2SCAN": {"vacuum_step_hafnia_less_silica_eV": -2.17, "slab_gap_eV": 3.346, "highest_filled_state_shares": {"O": 0.96, "Si": 0.03, "Hf": 0.0, "Dy": 0.01, "Ba": 0.0}, "lowest_empty_state_shares": {"O": 0.4, "Si": 0.0, "Hf": 0.6, "Dy": 0.0, "Ba": 0.0}, "threshold_shift_V": 1.115, "largest_force_left_eV_per_angstrom": 0.086, "dopants": {"Ba": {"effective_coordination_number": 6.62, "oxygen_bond_angstrom": 2.82, "share_of_its_oxygens_on_Si": 0.21, "share_of_its_oxygens_on_Hf": 0.86}, "Dy": {"effective_coordination_number": 5.06, "oxygen_bond_angstrom": 2.259, "share_of_its_oxygens_on_Si": 0.52, "share_of_its_oxygens_on_Hf": 0.52}}, "Si_O_Si_bridges": 41, "oxygens_on_one_Si": 14, "O_O_bonds": 0}, "structure_from_the_learned_potentials": {"cell_angstrom": [10.5, 10.5, 29.0], "elements": "O Si O O O Si Si Si Si O O Si O O Si O O Si O O O Si O O O O O Si Si Si O O O O O Si O Si O Si O O O Si Si O O O Si Si O O Si O Si O O O O O O Si O O Si O O O O O O Si Hf O O Hf O Hf O Hf O O Hf O Hf O O O O O Hf Hf Hf O O Hf O O O Hf O Hf O Hf O O O O Hf Hf Hf Hf O Hf O O O Hf O O O O O Hf O Hf O O O O Hf O O O O Hf O O O O O Hf O O O O O O Dy O Dy Ba Ba Dy O O Dy O O Dy O Dy O", "tags": "0001011010000111101011011110001101000101110000011001111010000110010101112222112111222211111122212211222211112211122221122121221111122111212222111111111111111111111", "positions_angstrom": [[9.705, 2.914, 5.125], [5.353, 4.503, 6.536], [2.316, 9.972, 5.65], [6.063, 4.166, 10.62], [0.91, 6.389, 7.465], [1.291, 9.33, 13.67], [6.962, 9.856, 10.585], [0.956, 6.766, 5.866], [0.82, 8.51, 10.838], [6.154, 0.969, 7.731], [7.594, 1.298, 5.563], [10.492, 2.656, 8.275], [0.578, 3.699, 7.18], [7.557, 8.972, 9.374], [6.688, 3.905, 12.096], [1.495, 7.443, 9.808], [2.535, 10.452, 10.041], [9.18, 1.547, 5.902], [5.422, 10.1, 10.014], [6.654, 5.392, 6.156], [0.294, 4.566, 11.634], [4.28, 9.304, 14.036], [1.204, 1.643, 8.653], [1.927, 5.451, 15.028], [10.09, 7.84, 11.746], [7.536, 0.699, 11.169], [9.675, 5.347, 15.346], [7.882, 5.614, 7.162], [3.874, 9.891, 6.186], [2.011, 6.292, 8.651], [0.58, 8.148, 14.488], [6.043, 6.515, 9.432], [5.508, 2.968, 6.019], [2.338, 5.805, 12.192], [10.183, 0.298, 5.552], [0.75, 9.684, 6.115], [4.953, 0.424, 5.484], [7.417, 7.374, 9.303], [9.308, 1.839, 7.5], [1.941, 4.585, 11.191], [0.152, 9.804, 10.122], [2.685, 3.229, 11.568], [0.666, 5.363, 5.043], [6.073, 1.426, 6.166], [3.725, 6.947, 6.348], [9.153, 5.271, 6.317], [5.13, 4.514, 8.157], [2.082, 4.959, 9.578], [9.732, 3.36, 11.259], [10.303, 4.247, 5.858], [4.221, 5.457, 5.891], [9.86, 3.202, 9.667], [1.245, 0.051, 9.092], [0.381, 0.178, 13.777], [6.254, 4.889, 9.217], [3.804, 10.355, 7.75], [10.225, 2.049, 12.082], [2.442, 7.147, 5.412], [4.506, 8.368, 6.111], [0.769, 9.697, 7.748], [0.193, 8.203, 5.649], [8.464, 7.556, 11.926], [7.354, 8.797, 11.917], [7.91, 7.113, 7.812], [4.909, 0.551, 8.7], [4.961, 5.516, 15.428], [7.689, 4.542, 8.383], [4.43, 1.88, 9.431], [3.37, 6.848, 7.945], [1.727, 8.918, 12.155], [8.236, 6.714, 10.552], [10.331, 1.697, 13.658], [0.939, 6.53, 23.518], [0.931, 2.528, 21.95], [0.939, 5.054, 22.134], [4.437, 1.276, 23.531], [4.837, 10.499, 13.062], [0.971, 10.358, 19.759], [2.689, 5.38, 23.951], [0.38, 2.825, 18.991], [9.57, 6.674, 19.658], [6.933, 0.454, 15.492], [6.187, 3.94, 22.424], [6.189, 0.128, 23.957], [0.936, 1.273, 23.53], [7.935, 10.307, 22.136], [7.489, 5.705, 17.975], [4.89, 9.361, 15.533], [2.819, 9.632, 20.316], [10.054, 2.568, 17.089], [4.176, 5.772, 20.082], [3.393, 8.416, 18.582], [7.938, 6.529, 23.521], [4.434, 7.777, 21.943], [0.937, 10.308, 22.129], [3.375, 5.367, 16.55], [2.686, 2.57, 23.905], [7.932, 2.53, 21.945], [6.206, 5.074, 20.229], [8.198, 1.812, 16.342], [6.19, 7.82, 23.898], [7.936, 1.278, 23.529], [4.438, 10.305, 22.142], [2.687, 3.938, 22.429], [2.454, 6.904, 19.726], [1.411, 9.422, 18.088], [9.813, 1.22, 19.525], [10.028, 4.039, 20.303], [6.187, 9.191, 22.426], [9.686, 9.194, 22.415], [8.085, 10.347, 19.688], [0.657, 4.056, 16.004], [6.326, 5.145, 13.087], [4.438, 6.524, 23.526], [2.681, 7.822, 23.896], [9.68, 2.574, 23.907], [7.933, 7.779, 21.936], [0.797, 5.719, 19.996], [5.941, 2.315, 19.166], [9.688, 5.385, 23.948], [4.436, 5.053, 22.135], [0.763, 4.868, 18.102], [9.688, 7.825, 23.886], [6.263, 4.048, 18.356], [4.434, 2.526, 21.946], [2.686, 9.191, 22.421], [9.727, 9.339, 20.31], [2.589, 4.416, 20.37], [7.849, 0.417, 17.769], [7.404, 7.93, 15.977], [7.589, 6.782, 19.597], [9.688, 0.13, 23.946], [6.188, 5.378, 23.949], [7.627, 8.572, 18.687], [4.424, 4.795, 18.268], [6.454, 9.451, 16.787], [2.683, 0.128, 23.95], [6.25, 10.074, 20.418], [7.937, 5.057, 22.133], [0.94, 7.779, 21.932], [6.184, 2.571, 23.9], [9.685, 3.942, 22.43], [4.606, 10.032, 18.076], [1.954, 1.566, 19.144], [8.308, 3.782, 11.88], [2.701, 9.767, 14.365], [7.087, 3.372, 16.581], [5.975, 2.59, 12.694], [6.934, 0.778, 13.243], [5.042, 7.382, 19.21], [0.324, 6.222, 13.503], [2.823, 0.914, 16.479], [10.115, 7.657, 17.026], [4.583, 0.864, 19.992], [8.515, 6.75, 13.312], [2.946, 7.217, 17.077], [3.71, 1.305, 11.265], [4.397, 7.84, 13.42], [2.511, 3.471, 16.63], [4.206, 5.802, 13.354], [0.744, 2.723, 14.494], [7.36, 5.923, 15.126], [8.839, 1.744, 14.348]]}, "structure_after_r2SCAN": {"cell_angstrom": [10.5, 10.5, 29.0], "elements": "O Si O O O Si Si Si Si O O Si O O Si O O Si O O O Si O O O O O Si Si Si O O O O O Si O Si O Si O O O Si Si O O O Si Si O O Si O Si O O O O O O Si O O Si O O O O O O Si Hf O O Hf O Hf O Hf O O Hf O Hf O O O O O Hf Hf Hf O O Hf O O O Hf O Hf O Hf O O O O Hf Hf Hf Hf O Hf O O O Hf O O O O O Hf O Hf O O O O Hf O O O O Hf O O O O O Hf O O O O O O Dy O Dy Ba Ba Dy O O Dy O O Dy O Dy O", "tags": "0001011010000111101011011110001101000101110000011001111010000110010101112222112111222211111122212211222211112211122221122121221111122111212222111111111111111111111", "positions_angstrom": [[9.705, 2.914, 5.125], [5.353, 4.503, 6.536], [2.316, 9.972, 5.65], [6.128, 4.127, 10.618], [0.91, 6.389, 7.465], [1.523, 9.362, 13.563], [6.993, 9.918, 10.526], [0.956, 6.766, 5.866], [0.905, 8.55, 10.784], [6.154, 0.969, 7.731], [7.594, 1.298, 5.563], [10.492, 2.656, 8.275], [0.578, 3.699, 7.18], [7.514, 8.989, 9.324], [6.804, 3.998, 12.089], [1.515, 7.443, 9.777], [2.548, 10.42, 10.005], [9.18, 1.547, 5.902], [5.421, 10.124, 10.021], [6.654, 5.392, 6.156], [0.41, 4.588, 11.599], [4.508, 9.35, 13.898], [1.204, 1.643, 8.653], [2.275, 5.492, 14.798], [10.192, 7.903, 11.718], [7.564, 0.801, 11.012], [9.997, 5.418, 15.139], [7.882, 5.614, 7.162], [3.874, 9.891, 6.186], [2.011, 6.292, 8.651], [0.845, 8.194, 14.413], [6.076, 6.494, 9.469], [5.508, 2.968, 6.019], [2.489, 5.82, 12.06], [10.183, 0.298, 5.552], [0.75, 9.684, 6.115], [4.953, 0.424, 5.484], [7.424, 7.388, 9.3], [9.308, 1.839, 7.5], [2.05, 4.571, 11.132], [0.174, 9.837, 10.122], [2.756, 3.203, 11.527], [0.666, 5.363, 5.043], [6.073, 1.426, 6.166], [3.725, 6.947, 6.348], [9.153, 5.271, 6.317], [5.13, 4.514, 8.157], [2.115, 4.933, 9.524], [9.816, 3.422, 11.215], [10.303, 4.247, 5.858], [4.221, 5.457, 5.891], [9.872, 3.278, 9.627], [1.25, 0.06, 9.07], [0.586, 0.185, 13.588], [6.267, 4.869, 9.215], [3.804, 10.355, 7.75], [10.325, 2.067, 11.953], [2.442, 7.147, 5.412], [4.506, 8.368, 6.111], [0.769, 9.697, 7.748], [0.193, 8.203, 5.649], [8.562, 7.652, 11.894], [7.491, 8.927, 11.881], [7.91, 7.113, 7.812], [4.909, 0.551, 8.7], [5.194, 5.626, 15.345], [7.689, 4.542, 8.383], [4.411, 1.88, 9.42], [3.37, 6.848, 7.945], [1.891, 8.873, 12.064], [8.299, 6.801, 10.54], [10.558, 1.704, 13.508], [1.414, 6.655, 23.24], [1.406, 2.653, 21.672], [1.414, 5.178, 21.856], [4.912, 1.401, 23.253], [5.058, 10.565, 12.956], [1.428, 10.526, 19.502], [3.164, 5.505, 23.672], [0.826, 2.959, 18.667], [10.023, 6.785, 19.45], [7.009, 0.706, 15.406], [6.662, 4.065, 22.146], [6.664, 0.253, 23.679], [1.41, 1.398, 23.252], [8.41, 10.432, 21.858], [7.935, 5.845, 17.715], [5.145, 9.376, 15.384], [3.274, 9.772, 20.046], [10.295, 2.759, 16.873], [4.618, 5.97, 19.837], [3.741, 8.554, 18.286], [8.413, 6.654, 23.243], [4.909, 7.902, 21.665], [1.412, 10.433, 21.851], [3.6, 5.454, 16.435], [3.161, 2.695, 23.627], [8.407, 2.655, 21.667], [6.655, 5.248, 19.973], [8.422, 1.976, 16.153], [6.665, 7.944, 23.62], [8.412, 1.403, 23.251], [4.913, 10.43, 21.864], [3.162, 4.063, 22.151], [2.89, 7.076, 19.503], [1.839, 9.593, 17.83], [10.264, 1.365, 19.254], [10.521, 4.146, 20.03], [6.662, 9.316, 22.148], [10.161, 9.319, 22.137], [8.56, 10.471, 19.421], [0.951, 4.121, 15.723], [6.454, 5.29, 12.993], [4.913, 6.649, 23.248], [3.156, 7.947, 23.618], [10.155, 2.699, 23.629], [8.408, 7.904, 21.658], [1.263, 5.844, 19.727], [6.436, 2.443, 18.842], [10.163, 5.51, 23.67], [4.912, 5.178, 21.857], [1.193, 5.066, 17.83], [10.163, 7.95, 23.608], [6.654, 4.226, 18.099], [4.909, 2.651, 21.667], [3.161, 9.316, 22.143], [10.208, 9.477, 20.042], [3.063, 4.582, 20.111], [8.318, 0.472, 17.493], [7.66, 8.06, 15.801], [8.062, 6.883, 19.372], [10.164, 0.255, 23.668], [6.662, 5.503, 23.671], [8.076, 8.673, 18.503], [4.802, 4.917, 18.067], [6.755, 9.579, 16.618], [3.158, 0.253, 23.671], [6.714, 10.23, 20.152], [8.412, 5.182, 21.855], [1.414, 7.904, 21.654], [6.659, 2.696, 23.622], [10.16, 4.067, 22.152], [5.006, 10.19, 17.855], [2.405, 1.71, 18.874], [8.423, 3.864, 11.881], [2.934, 9.861, 14.203], [7.39, 3.631, 16.274], [6.176, 2.711, 12.814], [7.12, 0.87, 13.132], [5.422, 7.532, 18.849], [0.513, 6.321, 13.332], [3.331, 1.074, 16.213], [10.465, 7.76, 16.833], [5.036, 0.984, 19.723], [8.658, 6.842, 13.27], [3.17, 7.324, 16.854], [3.714, 1.254, 11.235], [4.546, 7.911, 13.238], [2.754, 3.522, 16.493], [4.318, 5.871, 13.289], [1.036, 2.708, 14.292], [7.564, 5.991, 15.042], [9.092, 1.74, 14.243]]}, "notes_on_the_results": {"known_limit": "Where our DFT code holds a lanthanide's 4f shell in the core, it uses pslibrary's PAW files with an added f projector. That projector was set by agreement with VASP, so a repeat in VASP isn't wholly independent. "}, "run_times": ["melt and quench of 2 cells with the learned potential PET-MAD, 64 runs (163 atoms): 2,041 to 4,757 s each on 4 vCPUs (AMD EPYC, Intel Xeon).", "r²SCAN relaxation in our DFT code, 128 runs (163 atoms): 119 to 1,450 s each on 16 vCPUs (AMD EPYC, Intel Xeon).", "HSE06 single point in our DFT code, 4 runs (163 atoms): 458 to 1,595 s each on 16 vCPUs (AMD EPYC, Intel Xeon)."]}